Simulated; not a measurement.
{"formula": "Zr3Fe2Si3", "space_group": "Cmcm", "property": "Raman spectrum", "method": {"name": "harmonic modes at Γ, from force constants by displacements in r²SCAN", "program": "The DFT code, with our own scripts for the modes and their symmetries", "known_error": "In our tests on 8 metals, half of 23 measured Raman lines were met within 2.1%, but three were 13 to 15% off."}, "notes": ["Only a few kinds of bond are examined in naming a mode's motion, so it may also stretch others.", "The lines' areas aren't calculated.", "The magnetic order has less symmetry than the atoms, and the modes are averaged over its domains, so any splitting that it causes is left out.", "Scattering by magnons is left out.", "The k-points can move a metal's low modes far: in our tests a denser mesh raised one by half in one metal, and made a large imaginary one real in another.", "The remaining notes are on the crystal's structure and ground state.", "r²SCAN puts the magnetic metals Cr, Fe and Co too low in energy beside many of their compounds, so one that has been made can seem unstable, most of all where that element is among its competing phases.", "r²SCAN can give a metal moments that are too large, or that the real one lacks, and can choose the wrong order."], "caution": "Some of these results are doubtful; see the notes after them.", "structure": {"cell": {"a": 3.831, "b": 10.148, "c": 13.158}, "sites": [["Zr", "4c", 0, 0.1327, 0.25], ["Zr", "8f", 0, 0.4227, 0.1157], ["Fe", "8f", 0, 0.2766, 0.5836], ["Si", "4c", 0, 0.8335, 0.25], ["Si", "8f", 0, 0.1099, 0.042]], "relaxed_in": "r²SCAN", "starting_structure": "a calculated one from the Materials Project"}, "values": {"lines_allowed_by_symmetry": 24, "strongest_line_cm-1": null, "strongest_line_percent_of_area": null, "strongest_line_efficiency_1e-9_per_cm_per_sr": null, "total_efficiency_1e-9_per_cm_per_sr": null, "lines": [{"frequency_cm-1": 100, "symmetry": "B1g", "kinetic_energy_and_motion": "Zr 85%"}, {"frequency_cm-1": 104, "symmetry": "Ag", "kinetic_energy_and_motion": "Zr 81%"}, {"frequency_cm-1": 141, "symmetry": "B3g", "kinetic_energy_and_motion": "Zr 94%"}, {"frequency_cm-1": 156, "symmetry": "B3g", "kinetic_energy_and_motion": "Zr 70%, Fe 17%"}, {"frequency_cm-1": 158, "symmetry": "Ag", "kinetic_energy_and_motion": "Zr 92%"}, {"frequency_cm-1": 159, "symmetry": "B2g", "kinetic_energy_and_motion": "Fe 75%, Si 17%"}, {"frequency_cm-1": 160, "symmetry": "B1g", "kinetic_energy_and_motion": "Fe 62%, Zr 23%"}, {"frequency_cm-1": 172, "symmetry": "B3g", "kinetic_energy_and_motion": "Zr 77%"}, {"frequency_cm-1": 179, "symmetry": "B1g", "kinetic_energy_and_motion": "Zr 81%"}, {"frequency_cm-1": 193, "symmetry": "B2g", "kinetic_energy_and_motion": "Zr 92%"}, {"frequency_cm-1": 194, "symmetry": "Ag", "kinetic_energy_and_motion": "Zr 72%, Fe 23%"}, {"frequency_cm-1": 203, "symmetry": "B3g", "kinetic_energy_and_motion": "Fe 72%, Zr 21%"}, {"frequency_cm-1": 213, "symmetry": "Ag", "kinetic_energy_and_motion": "Fe 75%"}, {"frequency_cm-1": 217, "symmetry": "B3g", "kinetic_energy_and_motion": "Fe 77%, Zr 17%"}, {"frequency_cm-1": 227, "symmetry": "Ag", "kinetic_energy_and_motion": "Fe 73%, Zr 24%"}, {"frequency_cm-1": 296, "symmetry": "Ag", "kinetic_energy_and_motion": "Si 82%"}, {"frequency_cm-1": 330, "symmetry": "B3g", "kinetic_energy_and_motion": "Si 89%; stretches Fe–Si"}, {"frequency_cm-1": 349, "symmetry": "Ag", "kinetic_energy_and_motion": "Si 87%; stretches Fe–Si"}, {"frequency_cm-1": 353, "symmetry": "B1g", "kinetic_energy_and_motion": "Si 89%"}, {"frequency_cm-1": 364, "symmetry": "B3g", "kinetic_energy_and_motion": "Si 82%; stretches Fe–Si"}, {"frequency_cm-1": 371, "symmetry": "Ag", "kinetic_energy_and_motion": "Si 93%"}, {"frequency_cm-1": 380, "symmetry": "B3g", "kinetic_energy_and_motion": "Si 89%; stretches Fe–Si"}, {"frequency_cm-1": 407, "symmetry": "B1g", "kinetic_energy_and_motion": "Si 82%, Fe 18%; stretches Fe–Si"}, {"frequency_cm-1": 407, "symmetry": "B2g", "kinetic_energy_and_motion": "Si 81%, Fe 19%; stretches Fe–Si"}], "optical_modes_by_where_symmetry_allows_them": {"Raman": "8Ag + 5B1g + 3B2g + 8B3g", "infrared": "7B1u + 7B2u + 4B3u", "neither Raman nor infrared": "3Au"}}, "ground_state": {"method": "r²SCAN", "program": "dft", "energy_above_hull_meV_per_atom": 27, "magnetic_order": "antiferromagnetic", "kind_of_order_is_decided_in_this_method": false}, "notes_on_the_results": {"notes": ["In r²SCAN the crystal has no gap, so any laser would be in resonance.", "A separate calculation of its harmonic spectrum, by frozen waves, found no imaginary mode at its own wavevectors.", "The remaining notes are on the crystal's structure and ground state.", "The magnetic order is undecided, since the lowest states are too close to rank with confidence.", "In its magnetic order, a distortion shifts atoms by up to 0.02 Å, which is averaged out in the structure that is given."]}, "run_times": {"this_property": ["r²SCAN finite-difference Γ-point phonons with their ground state (32 atoms, 210 k-points, spin-polarised): 5.4 h on 16 vCPUs (AMD EPYC)."]}}